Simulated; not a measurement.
{"formula": "Cu8SiS6", "space_group": "Pmn2_1", "property": "band gap under pressure", "method": {"name": "r²SCAN, from cells of slightly less and more volume with the shape and atoms relaxed, at 0 K", "program": "dft", "known_error": "In our tests of r²SCAN on nine mostly stiff crystals without moments, the gap's dE/d ln V was on average 1.0 eV from the measured one and its dE/dP 7 meV per GPa, though a soft crystal's error per GPa can be many times that."}, "notes": ["The remaining notes are on the crystal's structure and ground state.", "r²SCAN puts Cu's and Ag's filled d levels too high, so such a compound's gap is typically 0.6 to 1.1 eV too narrow, and can close."], "caution": "Some of these results are doubtful; see the notes after them.", "structure": {"cell": {"a": 6.986, "b": 6.867, "c": 9.635}, "sites": [["Cu", "2a", 0, 0.1024, 0], ["Cu", "2a", 0, 0.2361, 0.4496], ["Cu", "4b", 0.2069, 0.0246, 0.2261], ["Cu", "4b", 0.2084, 0.614, 0.8234], ["Cu", "4b", 0.2099, 0.6523, 0.1215], ["Si", "2a", 0, 0.7513, 0.4783], ["S", "2a", 0, 0.2813, 0.2159], ["S", "2a", 0, 0.5067, 0.6147], ["S", "2a", 0, 0.7691, 0.9703], ["S", "2a", 0, 0.9954, 0.6099], ["S", "4b", 0.2463, 0.2541, 0.8596]], "relaxed_in": "r²SCAN", "starting_structure": "a calculated one from the Materials Project"}, "values": {"gap_slope_with_pressure_meV_per_GPa": null, "gap_slope_with_log_volume_eV": null, "least_direct_gap_slope_with_log_volume_eV": null, "hydrostatic_bulk_modulus_GPa": 80.1}, "ground_state": {"method": "r²SCAN", "program": "dft", "energy_above_hull_meV_per_atom": 48, "band_gap_eV": 1.14, "magnetic_order": "none"}, "notes_on_the_results": {"notes": ["With 2% less and more volume (steps of 0.02 in ln V), and the shape and atoms relaxed, the pressure changes by +1.68 and −1.52 GPa, which is a bulk modulus of 80.1 GPa. Each 1% of volume changes a by 0.33%, b by 0.39% and c by 0.28%.", "The r²SCAN gap changes by +57 meV when squeezed and by −65 meV when stretched. Those make no single slope. The squeezed side alone gives a dE/d ln V of −2.83 eV and the stretched side −3.23, and neither counts as a result.", "The least direct gap changes by +57 meV when squeezed and by −65 meV when stretched. Those make no single slope. The squeezed side alone gives a dE/d ln V of −2.83 eV and the stretched side −3.23, and neither counts as a result."]}, "run_times": {"this_property": ["r²SCAN relaxation in a fixed cell, 6 runs (30 atoms, 96 k-points): from 27 s (2 steps) to 72 s (6 steps) on 16 vCPUs (AMD EPYC), summing to 5.3 min.", "r²SCAN single point with band energies, 3 runs (30 atoms, 24 k-points, bands at 33 k-points): 16 to 23 s each on 16 vCPUs (AMD EPYC), summing to 56 s.", "Together these used 99 vCPU-minutes."]}}